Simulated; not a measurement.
{"formula": "KTaP2O6(P2O7)", "space_group": "P2_12_12_1", "property": "point defect", "of": {"defect": "Ta vacancy"}, "method": {"name": "r²SCAN supercell at one k-point, searched from several starting structures in PBEsol, corrected for its size, and set against HSE06's band edges", "program": "VASP 6.6.1, with our DFT code for the band edges and the permittivity, and pydefect 0.10.1 for the correction"}, "notes": ["Charges from +3 to −5 were calculated, in a supercell of 152 atoms whose images lie 11.0 Å apart. There, at one mean-value k-point, away from Γ, VASP relaxed 88 defect structures with PBEsol, and then, with r²SCAN, the best at each charge that the defect held. A relaxation stops, often at its first step in the second functional, once it is predicted to gain under 4 meV more in the first or 8 meV in the second, and that gain is counted. One that runs out of steps may have up to 50 meV left. The size correction (after Kumagai and Oba) uses a static permittivity of 6.5 to 8.0 by axis.", "The band edges are HSE06's, by our DFT code, 5.4 eV apart. Aligned by the mean electrostatic potential, HSE06's valence-band top lies 0.82 eV below r²SCAN's, and its conduction-band bottom 0.31 eV above r²SCAN's, whose gap is 4.29 eV with the supercell's settings. These values leave out spin–orbit coupling, which narrows the ground state's gap by 0.11 eV. Unless it is said below, a deep level stays put while those edges move, so its depth changes by that edge's shift.", "Only the nearest neighbours are listed, so longer bonds may be left out.", "The remaining notes are on the crystal's structure and ground state.", "In a wide-gap oxide of Ti, V, Nb, Ta, Mo or W, the gap in r²SCAN is typically 0 to 15% below the measured edge of absorption, by our tests.", "With spin–orbit coupling a gap in r²SCAN is usually too narrow, so it needn't be nearer the real one than the gap without."], "caution": "Some of these results are doubtful; see the notes after them.", "values": {"stable_charges": null, "transition_levels": null, "formation_energy_with_fermi_level_at_valence_band_top_eV": null, "formation_energy_with_fermi_level_in_mid_gap_eV": null}, "structure": {"cell": {"a": 7.072, "b": 8.453, "c": 17.972}, "sites": [["K", "4a", 0.2402, 0.2006, 0.024], ["Ta", "4a", 0.2273, 0.7812, 0.7906], ["P", "4a", 0.0587, 0.7868, 0.073], ["P", "4a", 0.0803, 0.3921, 0.5729], ["P", "4a", 0.0992, 0.8418, 0.3207], ["P", "4a", 0.0984, 0.4005, 0.8344], ["O", "4a", 0.0083, 0.2688, 0.5119], ["O", "4a", 0.0052, 0.8328, 0.8542], ["O", "4a", 0.042, 0.557, 0.5543], ["O", "4a", 0.0523, 0.8414, 0.4], ["O", "4a", 0.0683, 0.3005, 0.2317], ["O", "4a", 0.0833, 0.8321, 0.7022], ["O", "4a", 0.0989, 0.399, 0.9158], ["O", "4a", 0.1168, 0.2394, 0.3828], ["O", "4a", 0.1346, 0.563, 0.7976], ["O", "4a", 0.15, 0.9361, 0.0919], ["O", "4a", 0.185, 0.9974, 0.2905], ["O", "4a", 0.1978, 0.6384, 0.0787], ["O", "4a", 0.2436, 0.7075, 0.2961]], "relaxed_in": "r²SCAN", "starting_structure": "a calculated one from the Materials Project"}, "ground_state": {"method": "r²SCAN", "program": "our DFT code", "energy_above_hull_meV_per_atom": 0, "magnetic_order": "none"}, "notes_on_the_results": {"notes": ["The defect's levels aren't settled, since at a charge of +2 a run didn't finish or didn't settle.", "The study goes on without counting those runs of the defect, so none of the numbers below is settled. That leaves no calculated state at a charge of +2, though one there may be stable. It may lie far lower, so any formation energy below may be far too high, and any charge beyond those that were calculated is a guess. As the Fermi level rises through the gap, the defect's charge goes from +1 to 0, then −1, then −2, then −4, then −5. (+1/0) lies 1.89 eV above the valence-band top and 3.54 eV below the conduction-band bottom. (0/−1) lies 2.41 eV above the valence-band top and 3.02 eV below the conduction-band bottom. (−1/−2) lies 3.32 eV above the valence-band top and 2.11 eV below the conduction-band bottom. (−2/−4) lies 3.66 eV above the valence-band top and 1.77 eV below the conduction-band bottom. It takes more than one electron at once (negative U), and there the charge −3 lies 0.14 eV higher. (−4/−5) lies 4.07 eV above the valence-band top and 1.36 eV below the conduction-band bottom.", "At a charge of −5, one O atom nearby moves 2.1 Å away from the site, and then has 1 P at 1.46 Å, while one other O atom moves 1.8 Å away from the site. At a charge of −4, with one unpaired electron and 49% of the atoms' spin on two O, one O atom nearby moves 2.1 Å away from the site, and then has 1 P at 1.46 Å, while one other O atom moves 1.8 Å away from the site. At a charge of −2, with one unpaired electron and 78% of the atoms' spin on one O, one O atom nearby moves 2.9 Å, into the empty site, and then has 1 O at 1.38 Å, while one other O atom moves 2.4 Å towards the site. At a charge of −1, one O atom nearby moves 2.6 Å, into the empty site, and then has 2 O at 1.46 Å, while one other O atom moves 2.3 Å towards the site. At a charge of 0, with one unpaired electron and 76% of the atoms' spin on two O, one O atom nearby moves 2.6 Å, into the empty site, and then has 2 O at 1.45 Å, while 2 other O atoms move 1.3 to 2.3 Å.", "Formation energy, not settled: 7.10 eV with the Fermi level in mid-gap (5.52 eV at the valence-band top and −2.64 eV at the conduction-band bottom), under the conditions of growth that favour the defect most, with a chemical potential, counted from the element at 0 K, of −10.09 eV for Ta, in equilibrium with O₂ gas at 1000 K and 1 bar, solid P₂O₅ from the Materials Project and solid K₂P₄O₁₁ from our own calculations. Under the conditions that favour it least, it costs 5.83 eV more. Where the energy is below zero, the defect would form until it had moved the Fermi level.", "At a charge of 0 the defect can capture an electron from the conduction-band bottom, which frees 3.02 eV. Its luminescence isn't settled, since its levels aren't, so these numbers are only for information. The atoms then move, by 4.6 amu^½ Å in mass-weighted distance, and give 1.49 eV to phonons, so the emission peaks at 1.53 eV. Of that relaxation, 0.30 eV is the correction for the cell's size, mostly for the ions' polarisation beyond it. The motion and its forces are only those within the cell. By the forces that set off that motion, the phonons' mean energy is 88 meV, and so the Huang–Rhys factor is 17. That makes the band 0.86 eV wide at half its height in the cold, and 0.88 eV at 300 K. The two states' parabolas cross 0.39 eV up, which is the classical barrier to capture without light. Any error in HSE06's gap passes into these energies.", "At a charge of +3, +1, 0, −1, −2 and −3 at least one starting structure didn't settle, or rearranged the whole cell, and is left out. At a charge of −3 or above, the vacancy's holes can bond the anions around it in many ways. So further starting structures brought those anions together, or moved one towards the empty site. The most promising new structures, if any, were also relaxed in r²SCAN, and count where it finds them clearly lower. A still lower one isn't ruled out. At a charge of −5 the correction for the cell's size is 4.9 eV. It takes the charge as a point, and hasn't been tested here at so high a charge, so what rests on that state is less sure than usual. Not every starting structure settled in the search for a distortion that traps a hole at a charge of −5, so a lower state at a charge of −4 may have been missed.", "These further numbers aren't settled. At a charge of −4 the search for a trapped hole found one that is bound by 4.76 eV, but its level reached the gap's other edge, where this method can't follow it.", "The remaining notes are on the crystal's structure and ground state.", "The ground state's band edges weren't searched for again with spin–orbit coupling, so its gap with that may be too wide."], "on_the_method": {"known_error": "This sort of defect wasn't checked systematically, but donors' levels deeper than 0.1 eV were 0.4 eV from measured ones on average, and anion vacancies' 0.6 eV; formation energies were 0.5 eV off for Schottky and Frenkel pairs, nearly all in halides, and a like calculation of neutral oxygen vacancies was 0.8 eV off."}}, "run_times": {"this_property": ["Our DFT code, HSE06 single point with band energies (76 atoms, 9 k-points, bands at 1 k-point): 7.1 min on 32 vCPUs (AMD EPYC).", "Our DFT code, r²SCAN single point with band energies (76 atoms, 16 k-points, bands at 4 k-points): 94 s on 16 vCPUs (Intel Xeon).", "Our DFT code, r²SCAN DFPT Γ-point phonons, permittivity and Born charges with their ground state (76 atoms, 8 k-points, further k-points of its own for the field's response): 23 min on 16 vCPUs (Intel Xeon).", "pydefect, finite-size charge corrections, 100 runs: 2 to 6 s each on 4 vCPUs, summing to 4.7 min.", "Its runs, timed or not, include those on the perfect crystal, and any on an element, but not those behind its hull of competing phases."]}}